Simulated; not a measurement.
{"formula": "LaTaN2", "space_group": "Pnma", "property": "electric field gradients and quadrupole couplings", "method": {"name": "r²SCAN", "program": "dft", "known_error": "In our tests on 74 crystals, 83 quadrupole couplings of various elements lay typically 10% from the measured ones, and within 25% four times in five, though small ones can be far off."}, "notes": ["The gradients are for atoms at rest. Vzz is the tensor's principal value of largest size. A coupling is the size of eQVzz/h, for the isotope's tabulated quadrupole moment Q (Stone, IAEA, INDC(NDS)-0833, 2021). A site's number counts its element's sites in the structure's order.", "Spin–orbit coupling is left out, which can move the gradients at and beside Ta. In our tests it moved some heavy elements' by next to nothing, and Bi's in Bi₂Se₃ by over half."], "caution": "Some of these results are doubtful; see the notes after them.", "values": {"sites": {"La": {"Vzz_1e21_V_per_m2": -10.8, "asymmetry": 0.14, "isotope": "139La", "quadrupole_coupling_size_MHz": 53.7, "highest_NQR_line_MHz": 11.5}, "Ta": {"Vzz_1e21_V_per_m2": 16.1, "asymmetry": 0.08, "isotope": "181Ta", "quadrupole_coupling_size_MHz": 1237, "highest_NQR_line_MHz": 265}, "N1": {"Vzz_1e21_V_per_m2": 0.6, "asymmetry": 0.96, "Vzz_axis": "along b", "isotope": "14N", "quadrupole_coupling_size_MHz": 0.295, "highest_NQR_line_MHz": 0.292}, "N2": {"Vzz_1e21_V_per_m2": -1.1, "asymmetry": 0.5, "Vzz_axis": "towards a neighbouring Ta", "isotope": "14N", "quadrupole_coupling_size_MHz": 0.541, "highest_NQR_line_MHz": 0.473}}}, "structure": {"cell": {"a": 5.915, "b": 3.416, "c": 11.077}, "sites": [["La", "4c", 0.0785, 0.25, 0.1346], ["Ta", "4c", 0.4254, 0.25, 0.8873], ["N", "4c", 0.1691, 0.25, 0.7532], ["N", "4c", 0.2072, 0.25, 0.4834]], "relaxed_in": "r²SCAN", "starting_structure": "a calculated one from the Alexandria database"}, "ground_state": {"method": "r²SCAN", "program": "dft", "energy_above_hull_meV_per_atom": 54, "magnetic_order": "none"}, "notes_on_the_results": {"notes": ["By Löwdin's projections, N1's p orbital along the axis of Vzz holds 1.36 electrons, and the two across it 1.38 each on average; N2's p orbital along the axis of Vzz holds 1.41 electrons, and the two across it 1.37 each on average. These counts move charge from anions to cations, so they compare only between sites with like neighbours, and to about 0.03 electron. In our tests an imbalance of under 0.2 electron followed the gradient poorly.", "At La and Ta, a coarser mesh of k-points may change the gradient by up to a quarter, or by 0.04 × 10²¹ V/m² where it is small.", "Where the asymmetry is near 1, Vzz's sign and axis say little."]}, "run_times": {"this_property": ["r²SCAN single point with electric field gradients, 2 runs (16 atoms): 11 s (396 k-points) and 16 s (832 k-points) on 16 vCPUs (AMD EPYC).", "r²SCAN single point (16 atoms, 396 k-points): 18 s on 16 vCPUs (AMD EPYC).", "Together these used 12 vCPU-minutes."]}}